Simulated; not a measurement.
{"material": "Cu(001) on Ta₂O₅(100) (B-type pentoxide structure)", "family": "metal films on oxides and halides", "design": {"metal": "Cu(001)", "substrate": "Ta2O5(100)"}, "interface": "Cu(001) on Ta₂O₅(100) (B-type pentoxide structure)", "metal_structure": "fcc", "model": "A clean film on a clean face, at 0 K. It is strained to a common cell with at least six of its atoms to a layer, and never to a smaller one or a multiple of that, even where the two lattices match, so it usually meets the face at many different sites. The work of adhesion is the work to part them, or twice the metal's surface energy if that is less. The contact angle follows from it by the Young–Dupré equation.", "method": "r²SCAN+rVV10 with PAW at 450 eV, in the DFT code. The learned potential PET-MAD searched for the face's reconstruction and the film's placing, and DFT relaxed the lowest that it found, with the ceramic's lower half held and the film's outer layers rigid. There is no dipole correction. Each material's crystal and surface energy, and an insulator's band edges, were calculated once beforehand, and aren't among this design's timed runs.", "check_against_measurements": {"summary": "The work of adhesion was compared with published wetting, mostly read at second hand (Harding 1970, Ogino 1973, Li 1992, Gladkikh 2015, and others). Nearly all is of liquid drops, whose works were divided by 0.78, the median ratio of the liquids' measured tensions to the calculated surface energies. On 46 pairs, changes were 0.73 J/m² off, against 0.84 for predicting none, but changes of substrate alone were no better than predicting none, and Fe, Co and Ni on silica came out about 1 J/m² too low. So the least change is supported only for a change of metal. A single contact angle, fitted to all pairs, does better, at 0.60. Pairs that reacted in the laboratory were left out, though some are allowed here, such as Ti on MgO. The angle was not scored, and the height and the barrier are unchecked. Three pairs that were found later, on Y₂O₃ and BaTiO₃, were missed by 0.4 to 0.6 J/m², and leave those figures nearly as they are. Only 16 of the listed crystals were compared, so the rest are unchecked, as are films of Sb, Bi and compounds.", "properties": {"work of adhesion": {"bar": "missed, with an error in a change of 0.73 J/m² where at most 0.45 was allowed, and 73% of signs right where 80% were needed", "least_change_taken_as_resolved": "0.8 J/m²"}}, "failed": {"a work of adhesion's change between two substrates": "an error in a change of 0.68 J/m², against a bar of 0.45 and 0.60 for predicting no change"}}, "warnings": ["A barrier below about 1 eV may be no barrier at all, since r²SCAN's Fermi level stops near its own conduction edge, which lies up to 0.8 eV below HSE06's.", "There is no Hubbard U, and no spin unless the metal is a magnet, so electrons that pass to the oxide's cations are poorly described."], "work_of_adhesion_J_per_m2": 0.99, "work_to_part_J_per_m2": 0.99, "work_to_part_before_sides_relax_J_per_m2": 1.18, "work_to_part_by_PET_MAD_J_per_m2": 0.73, "given_back_as_sides_relax_J_per_m2": {"film": 0.04, "ceramic": 0.15}, "contact_angle_degrees": 121, "metal_surface_energy_J_per_m2": 2.02, "ceramic_surface_energy_mean_of_both_faces_J_per_m2": 1.26, "first_layer_above_highest_ceramic_atom_angstrom": 1.92, "first_layer_to_nearest_ceramic_atom": {"Cu–O": {"least_angstrom": 2.0, "mean_angstrom": 2.49, "film_atoms": 13, "film_atoms_near_the_least": 6, "near_means_within_angstrom": 0.35}, "Cu–Ta": {"least_angstrom": 2.9, "mean_angstrom": 3.13, "film_atoms": 13, "film_atoms_near_the_least": 9, "near_means_within_angstrom": 0.35}}, "in_the_top_angstrom_of_a_cell_of_the_bare_face": "4 O and 2 Ta", "area_angstrom2": 80.1, "film_principal_strains": [0.0251, -0.0515], "angle_as_laid_between_film_shortest_in_plane_bond_and_face_shortest_repeat_degrees": 29.6, "k_mesh": [5, 2, 1], "electron_barrier_with_HSE06_edges_eV": 0.57, "ceramic_HSE06_gap_on_its_mesh_eV": 4.79, "barrier_range_over_the_middle_atoms_eV": 0.04, "barrier_definition": "The bulk's HSE06 conduction edge, lined up on the electrostatic potential at the slab's middle atoms, less the slab's r²SCAN+rVV10 Fermi level. The range is the span of those atoms' line-ups. That span is between single sites of a thin, relaxed slab, and isn't the mean's error. In 173 test designs the innermost atoms alone moved the mean by at most about 0.25 eV.", "bulk_HSE06_and_r2SCAN_edges_seconds_on_16_CPUs": 100, "crystals": ["Ta₂O₅ is indexed in C2/c, with a = 12.782 Å, b = 4.846 Å, c = 5.512 Å, β = 104.2°, as DFT relaxed it. It started from the Crystallography Open Database's entry 1528678, of Nb2O5, which PET-MAD relaxed first."], "structure_relaxed_by_PET_MAD": {"cell_angstrom": [[0.0, 5.512, 0.0], [-14.537, 0.0, 0.0], [0.0, 0.0, 29.864]], "elements": ["O", "O", "O", "O", "O", "O", "Ta", "Ta", "Ta", "Ta", "Ta", "Ta", "O", "O", "O", "O", "O", "O", "O", "O", "O", "O", "O", "O", "O", "O", "O", "O", "O", "O", "Ta", "Ta", "Ta", "Ta", "Ta", "Ta", "O", "O", "O", "O", "O", "O", "O", "O", "O", "O", "O", "O", "Ta", "Ta", "Ta", "Ta", "Ta", "Ta", "O", "O", "O", "O", "O", "O", "O", "O", "O", "O", "O", "O", "O", "O", "O", "O", "O", "O", "Ta", "Ta", "Ta", "Ta", "Ta", "Ta", "O", "O", "O", "O", "O", "O", "Cu", "Cu", "Cu", "Cu", "Cu", "Cu", "Cu", "Cu", "Cu", "Cu", "Cu", "Cu", "Cu", "Cu", "Cu", "Cu", "Cu", "Cu", "Cu", "Cu", "Cu", "Cu", "Cu", "Cu", "Cu", "Cu", "Cu", "Cu", "Cu", "Cu", "Cu", "Cu", "Cu", "Cu", "Cu", "Cu", "Cu", "Cu", "Cu", "Cu", "Cu", "Cu", "Cu", "Cu", "Cu", "Cu", "Cu", "Cu", "Cu", "Cu", "Cu", "Cu"], "positions_angstrom": [[-9.545, 0.429, 5.5], [-4.699, 0.429, 5.5], [-14.391, 0.429, 5.5], [-4.989, 3.185, 5.5], [-0.143, 3.185, 5.5], [-9.835, 3.185, 5.5], [-8.612, 4.433, 6.303], [-3.766, 4.433, 6.303], [-13.458, 4.433, 6.303], [-5.924, 1.677, 6.302], [-1.078, 1.677, 6.302], [-10.769, 1.677, 6.302], [-7.401, 2.927, 6.341], [-2.555, 2.927, 6.341], [-12.247, 2.927, 6.341], [-7.133, 0.17, 6.339], [-2.287, 0.17, 6.339], [-11.979, 0.17, 6.339], [-9.205, 4.53, 8.094], [-4.359, 4.53, 8.094], [-14.05, 4.53, 8.094], [-5.333, 1.773, 8.094], [-0.487, 1.773, 8.094], [-10.179, 1.773, 8.094], [-6.991, 3.645, 9.439], [-2.145, 3.645, 9.439], [-11.836, 3.645, 9.439], [-7.547, 0.889, 9.439], [-2.701, 0.889, 9.439], [-12.393, 0.889, 9.439], [-6.042, 2.117, 9.828], [-1.196, 2.117, 9.828], [-10.888, 2.117, 9.828], [-8.495, 4.873, 9.827], [-3.649, 4.873, 9.827], [-13.341, 4.873, 9.827], [-5.196, 0.32, 10.637], [-0.35, 0.32, 10.637], [-10.042, 0.32, 10.637], [-9.341, 3.076, 10.637], [-4.496, 3.076, 10.637], [-14.187, 3.076, 10.637], [-6.921, 2.0, 11.778], [-2.076, 2.003, 11.777], [-11.768, 1.998, 11.777], [-7.615, 4.758, 11.78], [-2.771, 4.758, 11.775], [-12.462, 4.757, 11.777], [-6.057, 0.188, 12.527], [-1.209, 0.184, 12.519], [-10.905, 0.186, 12.531], [-8.482, 2.943, 12.527], [-3.636, 2.944, 12.53], [-13.326, 2.942, 12.524], [-5.129, 4.182, 12.972], [-0.282, 4.178, 12.974], [-9.97, 4.181, 12.97], [-9.415, 1.425, 12.97], [-4.564, 1.427, 12.974], [-14.257, 1.425, 12.97], [-7.762, 3.304, 14.314], [-2.932, 3.336, 14.317], [-12.595, 3.304, 14.302], [-6.769, 0.568, 14.314], [-1.939, 0.576, 14.29], [-11.625, 0.536, 14.317], [-9.55, 4.922, 15.986], [-4.627, 5.062, 15.995], [-14.338, 5.023, 15.882], [-5.076, 2.311, 15.963], [-0.188, 2.266, 16.022], [-9.83, 2.169, 15.946], [-8.377, 3.415, 16.064], [-3.543, 3.46, 16.068], [-13.234, 3.454, 16.042], [-6.138, 0.706, 16.057], [-1.299, 0.687, 16.03], [-11.001, 0.665, 16.067], [-7.454, 1.874, 16.993], [-2.642, 1.884, 16.858], [-12.256, 1.932, 16.904], [-7.072, 4.652, 16.866], [-2.182, 4.652, 16.897], [-11.994, 4.68, 16.964], [-16.188, 5.065, 18.865], [-14.951, 3.019, 18.965], [-14.003, 6.368, 18.958], [-19.483, 5.949, 19.03], [-18.432, 3.842, 19.067], [-17.262, 7.266, 18.876], [-21.739, 4.689, 18.884], [-20.566, 8.063, 18.907], [-25.036, 5.558, 19.027], [-24.004, 3.442, 19.03], [-22.886, 6.86, 18.836], [-27.29, 4.322, 18.898], [-26.232, 7.634, 18.877], [-15.615, 6.801, 20.713], [-14.467, 4.699, 20.713], [-13.331, 2.589, 20.726], [-18.935, 7.654, 20.749], [-17.783, 5.555, 20.756], [-16.686, 3.416, 20.749], [-21.196, 6.399, 20.723], [-20.11, 4.258, 20.757], [-24.536, 7.244, 20.725], [-23.361, 5.147, 20.735], [-22.29, 2.999, 20.73], [-26.778, 5.98, 20.746], [-25.68, 3.839, 20.759], [-16.144, 5.122, 22.583], [-15.026, 3.002, 22.583], [-13.908, 6.395, 22.583], [-19.499, 5.971, 22.583], [-18.381, 3.85, 22.583], [-17.262, 7.243, 22.583], [-21.735, 4.698, 22.583], [-20.617, 8.091, 22.583], [-25.09, 5.546, 22.583], [-23.972, 3.426, 22.583], [-22.854, 6.819, 22.583], [-27.327, 4.274, 22.583], [-26.208, 7.667, 22.583], [-15.585, 6.819, 24.364], [-14.467, 4.699, 24.364], [-13.348, 2.578, 24.364], [-18.94, 7.667, 24.364], [-17.822, 5.547, 24.364], [-16.703, 3.426, 24.364], [-21.176, 6.395, 24.364], [-20.058, 4.274, 24.364], [-24.531, 7.243, 24.364], [-23.413, 5.123, 24.364], [-22.294, 3.002, 24.364], [-26.768, 5.971, 24.364], [-25.649, 3.85, 24.364]]}, "structure_relaxed_by_DFT": {"cell_angstrom": [[0.0, 5.512, 0.0], [-14.537, 0.0, 0.0], [0.0, 0.0, 29.864]], "elements": ["O", "O", "O", "O", "O", "O", "Ta", "Ta", "Ta", "Ta", "Ta", "Ta", "O", "O", "O", "O", "O", "O", "O", "O", "O", "O", "O", "O", "O", "O", "O", "O", "O", "O", "Ta", "Ta", "Ta", "Ta", "Ta", "Ta", "O", "O", "O", "O", "O", "O", "O", "O", "O", "O", "O", "O", "Ta", "Ta", "Ta", "Ta", "Ta", "Ta", "O", "O", "O", "O", "O", "O", "O", "O", "O", "O", "O", "O", "O", "O", "O", "O", "O", "O", "Ta", "Ta", "Ta", "Ta", "Ta", "Ta", "O", "O", "O", "O", "O", "O", "Cu", "Cu", "Cu", "Cu", "Cu", "Cu", "Cu", "Cu", "Cu", "Cu", "Cu", "Cu", "Cu", "Cu", "Cu", "Cu", "Cu", "Cu", "Cu", "Cu", "Cu", "Cu", "Cu", "Cu", "Cu", "Cu", "Cu", "Cu", "Cu", "Cu", "Cu", "Cu", "Cu", "Cu", "Cu", "Cu", "Cu", "Cu", "Cu", "Cu", "Cu", "Cu", "Cu", "Cu", "Cu", "Cu", "Cu", "Cu", "Cu", "Cu", "Cu", "Cu"], "positions_angstrom": [[-9.545, 0.429, 5.5], [-4.699, 0.429, 5.5], [-14.391, 0.429, 5.5], [-4.989, 3.185, 5.5], [-0.143, 3.185, 5.5], [-9.835, 3.185, 5.5], [-8.612, 4.433, 6.303], [-3.766, 4.433, 6.303], [-13.458, 4.433, 6.303], [-5.924, 1.677, 6.302], [-1.078, 1.677, 6.302], [-10.769, 1.677, 6.302], [-7.401, 2.927, 6.341], [-2.555, 2.927, 6.341], [-12.247, 2.927, 6.341], [-7.133, 0.17, 6.339], [-2.287, 0.17, 6.339], [-11.979, 0.17, 6.339], [-9.205, 4.53, 8.094], [-4.359, 4.53, 8.094], [-14.05, 4.53, 8.094], [-5.333, 1.773, 8.094], [-0.487, 1.773, 8.094], [-10.179, 1.773, 8.094], [-6.991, 3.645, 9.439], [-2.145, 3.645, 9.439], [-11.836, 3.645, 9.439], [-7.547, 0.889, 9.439], [-2.701, 0.889, 9.439], [-12.393, 0.889, 9.439], [-6.042, 2.117, 9.828], [-1.196, 2.117, 9.828], [-10.888, 2.117, 9.828], [-8.495, 4.873, 9.827], [-3.649, 4.873, 9.827], [-13.341, 4.873, 9.827], [-5.196, 0.32, 10.637], [-0.35, 0.32, 10.637], [-10.042, 0.32, 10.637], [-9.341, 3.076, 10.637], [-4.496, 3.076, 10.637], [-14.187, 3.076, 10.637], [-6.923, 2.011, 11.75], [-2.075, 2.016, 11.749], [-11.768, 2.009, 11.748], [-7.619, 4.767, 11.752], [-2.773, 4.769, 11.748], [-12.465, 4.764, 11.746], [-6.07, 0.214, 12.554], [-1.226, 0.213, 12.553], [-10.919, 0.212, 12.555], [-8.468, 2.969, 12.562], [-3.619, 2.972, 12.565], [-13.313, 2.969, 12.554], [-5.128, 4.198, 12.95], [-0.278, 4.198, 12.954], [-9.969, 4.199, 12.95], [-9.424, 1.443, 12.956], [-4.569, 1.444, 12.955], [-14.262, 1.444, 12.951], [-7.762, 3.31, 14.302], [-2.927, 3.352, 14.303], [-12.593, 3.291, 14.295], [-6.787, 0.566, 14.291], [-1.948, 0.592, 14.278], [-11.665, 0.526, 14.286], [-9.536, 4.993, 15.918], [-4.609, 5.123, 15.959], [-14.304, 5.085, 15.771], [-5.14, 2.376, 15.876], [-0.235, 2.327, 16.035], [-9.904, 2.243, 15.831], [-8.427, 3.463, 16.074], [-3.596, 3.49, 16.081], [-13.269, 3.507, 16.051], [-6.142, 0.746, 16.062], [-1.292, 0.717, 16.052], [-11.007, 0.724, 16.051], [-7.537, 1.851, 16.886], [-2.714, 1.865, 16.764], [-12.317, 1.917, 16.845], [-7.047, 4.64, 16.783], [-2.144, 4.632, 16.809], [-11.959, 4.671, 16.902], [-16.16, 5.062, 18.758], [-14.926, 3.009, 18.824], [-14.002, 6.347, 18.819], [-19.48, 5.929, 18.887], [-18.418, 3.83, 18.951], [-17.247, 7.264, 18.764], [-21.728, 4.669, 18.775], [-20.521, 8.052, 18.82], [-25.012, 5.537, 18.896], [-23.981, 3.428, 18.908], [-22.884, 6.848, 18.733], [-27.292, 4.3, 18.806], [-26.187, 7.616, 18.777], [-15.602, 6.793, 20.587], [-14.451, 4.681, 20.6], [-13.316, 2.566, 20.6], [-18.913, 7.635, 20.64], [-17.775, 5.534, 20.629], [-16.668, 3.407, 20.623], [-21.186, 6.382, 20.592], [-20.088, 4.251, 20.648], [-24.521, 7.227, 20.609], [-23.35, 5.125, 20.619], [-22.264, 2.987, 20.608], [-26.765, 5.961, 20.618], [-25.661, 3.829, 20.641], [-16.13, 5.106, 22.452], [-15.011, 2.986, 22.452], [-13.893, 6.378, 22.452], [-19.484, 5.954, 22.452], [-18.366, 3.834, 22.452], [-17.248, 7.226, 22.452], [-21.721, 4.682, 22.452], [-20.603, 8.074, 22.452], [-25.076, 5.53, 22.452], [-23.957, 3.41, 22.452], [-22.839, 6.802, 22.452], [-27.312, 4.258, 22.452], [-26.194, 7.65, 22.452], [-15.57, 6.802, 24.232], [-14.452, 4.682, 24.232], [-13.334, 2.562, 24.232], [-18.925, 7.65, 24.232], [-17.807, 5.53, 24.232], [-16.689, 3.41, 24.232], [-21.162, 6.378, 24.232], [-20.043, 4.258, 24.232], [-24.516, 7.226, 24.232], [-23.398, 5.106, 24.232], [-22.28, 2.986, 24.232], [-26.753, 5.954, 24.232], [-25.635, 3.834, 24.232]]}, "run_times": ["search of a film's placings with PET-MAD (136 atoms): 114 s on 16 vCPUs (AMD EPYC).", "r²SCAN+rVV10 relaxation of a slab, 5 runs (52 to 136 atoms): 36 to 585 s each on 16 vCPUs (AMD EPYC, Intel Xeon).", "r²SCAN+rVV10 levels of a slab (136 atoms): 173 s on 16 vCPUs (Intel Xeon)."]}